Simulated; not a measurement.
{"formula": "Sc2S3", "space_group": "C2/c", "property": "effective masses", "method": {"name": "r²SCAN without spin–orbit coupling or phonons, as the bare bands' conductivity masses, averaged over each edge's carriers at 300 K", "program": "The DFT code and BoltzTraP2 26.3.1", "known_error": "In our tests against HSE06 with spin–orbit coupling, r²SCAN's mean masses were 8% off for the electrons of 12 semiconductors and 13% off for the holes of nine, which were mostly too light."}, "notes": ["A carrier's mass is the harmonic mean over directions.", "The distance to the next band is the least at one k-point, among the states within 0.1 eV of the edge.", "Coordinates of k are in the reciprocal axes of the conventional cell.", "The remaining notes are on the crystal's structure and ground state.", "The gap in r²SCAN is typically 20 to 30% too narrow, by our tests."], "caution": "The crystal's structure or ground state is in some doubt; see the notes after the results.", "structure": {"cell": {"a": 6.487, "b": 10.964, "c": 6.362, "beta": 109.91}, "sites": [["Sc", "4e", 0, 0.2435, 0.25], ["Sc", "4e", 0, 0.588, 0.25], ["S", "4c", 0.25, 0.25, 0], ["S", "8f", 0.2307, 0.4117, 0.5001]], "relaxed_in": "r²SCAN", "starting_structure": "a calculated one from the Alexandria database"}, "values": {"electron_mass_mₑ": 0.48, "electron_masses_by_direction_mₑ": {"at 3° from [101]": 0.31, "along b": 0.39, "at 2° from [10−1]": 1.9}, "electron_density_of_states_mass_mₑ": 0.63, "effective_density_of_conduction_states_at_300_K_per_cm3": 1.3e+19, "conduction_bottom_at": "zone-boundary point k = (0, 1, 0)", "distance_to_the_next_conduction_band_eV": 0.98, "hole_mass_mₑ": 0.58, "hole_masses_by_direction_mₑ": {"at 4° from c": 0.31, "along b": 0.85, "at 4° from the normal to the bc plane": 1.2}, "hole_density_of_states_mass_mₑ": 0.64, "effective_density_of_valence_states_at_300_K_per_cm3": 1.3e+19, "valence_top_at": "Γ", "distance_to_the_next_valence_band_eV": 0.05}, "ground_state": {"method": "r²SCAN", "program": "dft", "energy_above_hull_meV_per_atom": 29, "magnetic_order": "none"}, "notes_on_the_results": {"notes": ["The remaining notes are on the crystal's structure and ground state.", "The crystal lies 29 meV per atom above another structure of this formula, one from the Materials Project in space group Fddd."]}, "run_times": {"this_property": ["r²SCAN single point with band energies (10 atoms, 48 k-points, bands at 88 k-points): 16 s on 4 vCPUs (AMD EPYC).", "r²SCAN single point with band energies, 4 runs (10 atoms, 48 k-points): from 8 s (bands at 320 k-points) to 12 s (bands at 255 k-points) on 16 vCPUs (AMD EPYC), summing to 41 s.", "BoltzTraP2, band interpolation and Boltzmann transport (10 atoms, 5 bands, 598 irreducible k-points): 6 s on 4 vCPUs (Intel Xeon).", "Together these used 12 vCPU-minutes."]}}